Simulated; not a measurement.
{"formula": "MnPd2", "space_group": "Pnma", "property": "surface energy and work function", "of": {"face": "(1 0 0)", "termination": "MnPd, with Pd at 0.27 Å beneath it as cut"}, "method": {"name": "r²SCAN on a slab", "program": "dft", "known_error": "In our r²SCAN tests on four faces of Fe and Ni, work functions were 0.25 to 1.0 eV too low, and Fe's mean surface energy matched measurement; other magnets' are untested."}, "notes": ["The slab was started in the crystal's magnetic order, and no other was tried at the face.", "The surface stress is rough: in our test on one face of a metal, it went from 0.8 to 1.9 N/m with the mesh and the thickness.", "The moments are sizes, for each element's outermost atoms, however deep those lie. Each is within a sphere whose radius is about 0.4 of its atom's shortest bond, so a change in that bond at the face changes the value by that alone.", "The cut breaks 36.8 Mn–Pd (2.69 to 2.81 Å) and 18.4 Pd–Pd (2.74 to 2.79 Å) bonds per nm², for the two new faces together.", "The slab is bare and stoichiometric. A learned potential (PET-OMat) chose its cut and starting positions, from which r²SCAN relaxed it. A reconstruction may have been missed, and no other thickness was tried.", "The remaining notes are on the crystal's structure and ground state.", "r²SCAN can give a metal moments that are too large, or that the real one lacks, and can choose the wrong order.", "r²SCAN's large moments on Mn made several metals' volumes over 5% too large in our tests."], "structure": {"cell": {"a": 5.465, "b": 4.004, "c": 8.144}, "sites": [["Mn", "4c", 0.1465, 0.25, 0.0932], ["Pd", "4c", 0.0956, 0.25, 0.7617], ["Pd", "4c", 0.1428, 0.25, 0.4237]], "relaxed_in": "r²SCAN", "starting_structure": "a calculated one from the Materials Project", "slab": {"atoms": 24, "thickness_A": 10.9, "surface_cell": {"a": 4.0, "b": 8.14, "gamma": 90.0}}}, "values": {"surface_energy_J_per_m2": 1.84, "work_function_eV": 4.33, "tensile_surface_stress_averaged_over_directions_N_per_m": 1.2, "outer_atoms_move_out_from_slab_middle_A": {"Pd": -0.13, "Mn": -0.15}, "moment_within_spheres_of_topmost_atoms_μB": {"Mn": 4.24}, "their_moment_within_spheres_in_the_crystal_μB": {"Mn": 4.16}}, "ground_state": {"method": "r²SCAN", "program": "dft", "energy_above_hull_meV_per_atom": 0, "magnetic_order": "antiferromagnetic"}, "notes_on_the_results": {"notes": ["Another cut of this face gives 1.73 J/m²."]}, "run_times": {"this_property": ["The learned potential PET-OMat, first guess at the structure, which DFT may not use (12 atoms): 8 s on 4 vCPUs (Intel Xeon).", "The learned potential PET-OMat, screening and relaxations of candidate slabs, 4 runs (at most 96 atoms): from 39 s (1 face) to 1.9 min (15 faces) on 16 vCPUs, summing to 4.7 min.", "r²SCAN relaxation in a fixed cell, 4 runs (spin-polarised, cell with vacuum): from 80 s (24 atoms, 63 k-points, 4 steps) to 4.2 min (60 atoms, 21 k-points, 4 steps) on 16 vCPUs (AMD EPYC), summing to 8.4 min.", "r²SCAN single point, 5 runs (spin-polarised): from 70 s (12 atoms, 1,176 k-points) to 4.6 min (60 atoms, 40 k-points, cell with vacuum) on 16 vCPUs (AMD EPYC), summing to 12 min.", "r²SCAN single point (12 atoms, 1,160 k-points, spin-polarised): 4.6 min on 4 vCPUs (AMD EPYC 9R45).", "r²SCAN single point (12 atoms, 1,120 k-points, spin-polarised): 5 s on one H100 GPU.", "Together these used 7.0 vCPU-hours and 5 s of an H100.", "These runs were for 4 cuts of its faces together."]}}